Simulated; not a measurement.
{"formula": "PrBO3", "space_group": "Pnma", "property": "Seebeck coefficient against doping and temperature", "of": {"carriers": "electrons"}, "method": {"name": "Boltzmann equation at a constant relaxation time, on r²SCAN's bands with spin–orbit coupling", "program": "VASP 6.6.1 and BoltzTraP2 26.3.1", "known_error": "In our only tests with gaps over 1 eV in r²SCAN, on three oxides and TiCoSb, whose gaps reach 2.2 eV, it fell short of all 14 measured coefficients, typically by a third."}, "notes": ["The bands are VASP's, with its own PAW files, since our DFT code can't give spin–orbit coupling with the PAW files that we made to hold 4f in the core. So their gap without the coupling can differ from the ground state's.", "BoltzTraP2 interpolated the bands from 151 k-points that symmetry leaves distinct, and misses further points near the edges by about 2 meV.", "Each mass is that of one parabolic band with as many electrons and the same conductivity or Seebeck coefficient.", "The values without an axis are for grains of all orientations side by side.", "While one sign of carrier conducts, the coefficient depends on how the relaxation time changes with energy, and not on its length. The second set of values has scattering in proportion to the density of states, which in doped crystals missed measurements by more, nearly always falling short, and sometimes had the wrong sign.", "Doping only moves the Fermi level in the static crystal's bands, which is crude at 10²¹ per cm³. Phonon drag and polarons are left out, and whether the crystal can be so doped or so heated isn't calculated.", "The remaining notes are on the crystal's structure and ground state.", "Pr is calculated as trivalent, with its 4f electrons held in the core, so their moment and levels are left out. Its PAW file is pslibrary's, regenerated with an added f projector that was set by agreement with VASP.", "Pr's filled 4f level can really lie above the anions' bands, and narrow the gap greatly.", "The gap in r²SCAN is usually too narrow, unless a real 4f level lies inside it."], "caution": "Some of these results are doubtful; see the notes after them.", "structure": {"cell": {"a": 5.799, "b": 5.074, "c": 8.178}, "sites": [["Pr", "4c", 0.2428, 0.25, 0.0846], ["B", "4c", 0.0837, 0.25, 0.7384], ["O", "4c", 0.0992, 0.25, 0.5717], ["O", "8d", 0.0878, 0.0167, 0.8234]], "relaxed_in": "r²SCAN", "starting_structure": "a calculated one from the Materials Project"}, "values": {"net_doping_per_cm3": [1e+18, 1e+19, 1e+20, 1e+21], "seebeck_coefficient_microvolt_per_K": {"300 K": [-656, -458, -265, -97], "600 K": [-738, -539, -342, -152], "900 K": [-776, -578, -380, -184]}, "seebeck_coefficient_with_scattering_by_density_of_states_microvolt_per_K": {"300 K": [-599, -401, -211, -63], "600 K": [-689, -491, -294, -112], "900 K": [-736, -537, -340, -148]}, "seebeck_coefficient_by_axis_microvolt_per_K": {"a": {"300 K": [-647, -449, -255, -84], "600 K": [-719, -521, -323, -130], "900 K": [-754, -556, -358, -161]}, "b": {"300 K": [-665, -467, -274, -110], "600 K": [-756, -558, -361, -173], "900 K": [-796, -598, -400, -204]}, "c": {"300 K": [-682, -484, -290, -116], "600 K": [-760, -562, -364, -170], "900 K": [-792, -594, -396, -197]}}, "conductivity_over_relaxation_time_1e18_per_ohm_m_s": {"300 K": [0.015, 0.15, 1.5, 13], "600 K": [0.012, 0.12, 1.2, 11], "900 K": [0.01, 0.1, 1.0, 9.2]}, "conductivity_over_relaxation_time_by_axis_1e18_per_ohm_m_s": {"a": {"300 K": [0.026, 0.26, 2.5, 20], "600 K": [0.019, 0.19, 1.9, 16], "900 K": [0.014, 0.14, 1.4, 12]}, "b": {"300 K": [0.014, 0.14, 1.4, 13], "600 K": [0.013, 0.13, 1.3, 12], "900 K": [0.012, 0.12, 1.2, 11]}, "c": {"300 K": [0.0051, 0.051, 0.52, 5.6], "600 K": [0.0052, 0.052, 0.52, 5.1], "900 K": [0.0047, 0.047, 0.47, 4.5]}}, "fermi_level_above_the_conduction_band_bottom_eV": {"300 K": [-0.13, -0.07, -0.01, 0.09], "600 K": [-0.33, -0.21, -0.09, 0.06], "900 K": [-0.54, -0.36, -0.18, 0.02]}, "conductivity_mass_in_electron_masses": {"300 K": [1.9, 1.9, 1.9, 2.2], "600 K": [2.3, 2.3, 2.3, 2.5], "900 K": [2.8, 2.8, 2.8, 3.1]}, "seebeck_mass_in_electron_masses": {"300 K": [3.5, 3.5, 3.6, 3.5], "600 K": [3.3, 3.3, 3.3, 3.1], "900 K": [3.0, 3.0, 3.0, 2.8]}, "highest_power_factor_over_relaxation_time_1e10_W_per_m_K2_s": {"300 K": 14, "600 K": 26, "900 K": 31}, "doping_at_that_power_factor_per_cm3": {"300 K": 5e+20, "600 K": 8e+20, "900 K": 1e+21}, "seebeck_coefficient_at_that_power_factor_microvolt_per_K": {"300 K": -148, "600 K": -173, "900 K": -184}, "gap_of_these_bands_eV": 5.21}, "ground_state": {"method": "r²SCAN", "program": "our DFT code", "energy_above_hull_meV_per_atom": 0, "magnetic_order_without_4f_moments": "none"}, "notes_on_the_results": {"notes": ["The bands have a gap of 5.21 eV, against a gap of 5.23 eV without spin–orbit coupling. The 4f electrons of Pr are held in the core. That leaves out their moments, which would scatter the carriers, and their levels, which may lie in the gap and trap them.", "Within 0.3 eV of their bottom, the conduction bands have minima at a point near k = (0.31, 0, 0.02) (2 valleys) and at the zone-boundary point k = (0.5, 0, 0.5) (one valley, 0.09 eV higher). Here k is in the reciprocal axes of the conventional cell. Valleys with a barrier of under 15 meV between them count as one.", "The highest power factor is sought among the dopings of 10¹⁷ to 10²¹ per cm³ that give the coefficient the carriers' own sign, and leave the Fermi level within 0.5 eV of the gap. At 900 K it is still rising at one of those limits.", "The remaining notes are on the crystal's structure and ground state.", "Only estimates put some other structures of this formula higher, so one may still be lower. They rest on stored DFT results in VASP's r²SCAN, shifted by a fit to the scale of our DFT code's r²SCAN. Only the shift depends on structures that a learned potential relaxed."]}, "run_times": {"this_property": ["VASP, r²SCAN single point, 2 runs (20 atoms): 1.7 min (24 k-points, light settings) and 6.0 min (90 k-points) on 4 vCPUs.", "VASP, r²SCAN single point with band energies (20 atoms, 36 k-points, bands at 92 k-points): 11 min on 4 vCPUs (Intel Xeon).", "VASP, r²SCAN+SOC single point with band energies, 3 runs (20 atoms, 36 k-points): from 12 min (bands at 21 k-points) to 31 min (bands at 116 k-points) on 16 vCPUs, summing to 55 min.", "BoltzTraP2, band interpolation and Boltzmann transport (20 atoms, 16 bands, 151 irreducible k-points): 5 s on 4 vCPUs (AMD EPYC).", "BoltzTraP2, band interpolation and search for valleys (20 atoms, 16 bands, 151 irreducible k-points): 3 s on 4 vCPUs (AMD EPYC).", "Together these used 16 vCPU-hours."]}}